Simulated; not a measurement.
{"formula": "YAgGa3", "space_group": "I-4m2", "property": "optical response and colour of a metal", "method": {"name": "r²SCAN", "program": "dft", "known_error": "In our tests on 21 metals, its reflectance near 633 nm missed the measured one by 4 percentage points in the median, but by 19 to 28 in copper, TiN and AuAl₂, and in an earlier test by 38 in VN."}, "notes": ["The spectrum is that of independent particles, without local fields or spin–orbit coupling. The free electrons' damping isn't calculated, but taken as 0.1 eV. The transitions between bands are smeared by 0.1 eV, and their lifetimes, which would smooth peaks and dips, are left out.", "A reflectance is a flat surface's at normal incidence, and the colour is that of its mirror reflection in daylight. They and ε are means over polarisations. The film is free-standing and has that mean ε, and the sunlight is AM1.5G. The sphere is far smaller than the wavelength, and a value for a range is a mean over photon energy. The dip is the lowest clear local minimum from 390 to 750 nm, and its place is only rough.", "r²SCAN puts the filled d bands of Ag too high, so any transitions from them begin too low, in a true metal by some tenths of an eV.", "The lowest plasmon is taken as the first energy at which ε₁ rises through zero with an ε₂ under 2, or under 5 if that zero is sharp. The strongest peak of energy loss can lie far higher. Over 8 eV ε₁ often grazes zero, so the plasmon can be many eV wide, and another zero could have counted. Its energy hasn't been tested against measurement."], "structure": {"cell": {"a": 4.169, "c": 10.912}, "sites": [["Y", "2a", 0, 0, 0], ["Ag", "2c", 0, 0.5, 0.25], ["Ga", "2d", 0, 0.5, 0.75], ["Ga", "4e", 0, 0, 0.3901]], "relaxed_in": "r²SCAN", "starting_structure": "a guess, made by putting other elements into another crystal's structure, and relaxing or resizing it with learned potentials"}, "values": {"unscreened_plasma_energy_of_free_electrons_eV": 4.35, "least_unscreened_plasma_energy_over_polarisations_eV": 3.39, "polarisation_of_plasmon_and_onset": "across c", "lowest_plasmon_eV": 13.96, "interband_onset_eV": null, "reflectance_percent": {"450 nm": 55, "550 nm": 53, "633 nm": 54, "650 nm": 55}, "permittivity_at_633_nm": {"ε1": 0.42, "ε2": 21}, "dip_in_reflectance": {"wavelength_nm": 570, "reflectance_percent": 52}, "interband_ε2": {"0.5 eV": 49, "0.75 eV": 30, "1 eV": 33, "1.25 eV": 30, "1.5 eV": 33, "2 eV": 20, "3 eV": 21, "5 eV": 7.5}, "colour_CIELAB": {"L*": 78, "a*": -1, "b*": -2, "C*": 2}, "sunlight_absorbed_by_an_opaque_piece_percent": 41, "daylight_through_a_10_nm_film_percent": 20, "width_of_hyperbolic_range_eV": 0.0, "absorption_of_a_small_sphere_in_water_um2_per_um3": {"400 to 700 nm": 12, "700 to 1350 nm": 4.5}, "mean_interband_ε2_from_800_to_2500_nm": 33}, "ground_state": {"method": "r²SCAN", "program": "dft", "energy_above_hull_meV_per_atom": 0, "magnetic_order": "none"}, "notes_on_the_results": {"notes": ["The free electrons' plasma energy is 4.35 eV (4.8 across c and 3.4 along c). The plasmon is given for light polarised across c, where the crystal conducts best. That polarisation's ε₁ first rises through zero at 0.81 eV, but with an ε₂ of 27 that is too damped to count as a plasmon. The lowest zero that is sharp, or has little loss, is the plasmon at 13.96 eV.", "Up to 8 eV, the mean ε₂ of the transitions between bands has a local peak of 51 at 0.5 eV. For light polarised across c, the ε₂ of the transitions between bands is already over 1 at 0.3 eV, the lowest energy that is looked at, so no onset is given. A clear window, in which it stays under 1 just above the plasmon, is looked for only where the plasmon lies under 5 eV.", "At 633 nm, by axis, ε is 2.1 + 19i across c and −3.0 + 24i along c. Depending on the polarisation, it reflects 51% across c and 59% along c, a contrast of 8 points.", "The absorption of a small sphere of it in water has no strong, clear peak between 0.5 and 5 eV, but rises to 71 μm² per μm³ by 5 eV. The sphere's plasmon needs ε₁ near −3.5 and a small ε₂.", "From 1.85 eV to 2.81 eV, ε₁ is negative for one polarisation and positive for another, and that is the widest of several such stretches. But to count as hyperbolic it has to be larger in size than ε₂ in both, and no such range is 0.05 eV wide. Within that stretch it comes nearest at 2.39 eV, where ε is 4.1 + 25i across c and −3.2 + 21i along c."]}, "run_times": {"this_property": ["r²SCAN single point with independent-particle optics (5 atoms, 800 k-points, 400-point k-mesh for the optics, 69 bands, k·p interpolation between the k-points): 35 s on 4 vCPUs (Intel Xeon)."]}}